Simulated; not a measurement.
{"formula": "BaMnSn2F8", "space_group": "P-1", "property": "band gap and magnetic moments under pressure", "method": {"name": "r²SCAN+U+rVV10 (U = 1.7 eV on Mn), from cells of slightly less and more volume with the shape and atoms relaxed, at 0 K", "program": "dft", "known_error": "In our tests of r²SCAN on nine mostly stiff crystals without moments, the gap's dE/d ln V was on average 1.0 eV from the measured one and its dE/dP 7 meV per GPa, though a soft crystal's error per GPa can be many times that, and those tests say nothing of a magnet's slopes."}, "notes": ["Its molecules, chains or layers are only weakly bound to one another, so the modulus, and any slope per GPa, is rough.", "The slopes leave out spin–orbit coupling, which can change them.", "The remaining notes are on the crystal's structure and ground state.", "In our tests on five chlorides and bromides, the gap in r²SCAN with a U was up to 1.5 eV too narrow. We have tested no fluoride, whose gap may be several eV too narrow.", "r²SCAN+U+rVV10 can choose the wrong magnetic order, or give one to a crystal that really has none."], "caution": "The crystal's structure or ground state is in some doubt; see the notes after the results.", "values": {"gap_slope_with_pressure_meV_per_GPa": 49.9, "gap_slope_with_log_volume_eV": -1.71, "least_direct_gap_slope_with_log_volume_eV": -1.87, "log_moment_slope_with_log_volume": 0.0, "hydrostatic_bulk_modulus_GPa": 34.2}, "structure": {"cell": {"a": 4.481, "b": 5.955, "c": 7.242, "alpha": 91.13, "beta": 105.02, "gamma": 87.89}, "sites": [["Ba", "1a", 0, 0, 0], ["Mn", "1b", 0, 0, 0.5], ["Sn", "2i", 0.388, 0.4416, 0.7176], ["F", "2i", 0.0446, 0.7141, 0.2899], ["F", "2i", -0.0284, 0.7516, 0.6881], ["F", "2i", 0.4418, 0.0695, 0.6757], ["F", "2i", 0.5085, 0.7145, 0.0038]], "relaxed_in": "r²SCAN+U+rVV10 (U = 1.7 eV on Mn)", "starting_structure": "a calculated one from the Alexandria database"}, "ground_state": {"method": "r²SCAN+U+rVV10", "program": "dft", "energy_above_hull_meV_per_atom": 76, "band_gap_eV": 3.51, "band_gap_with_spin_orbit_eV": 3.49, "magnetic_order": "antiferromagnetic"}, "notes_on_the_results": {"notes": ["With 2% less and more volume (steps of 0.02 in ln V), and the shape and atoms relaxed, in the same magnetic order, the pressure changes by +0.75 and −0.61 GPa, which is a bulk modulus of 34.2 GPa. Each 1% of volume changes a by 0.33%, b by 0.23% and c by 0.36%, and the angles too.", "The r²SCAN+U+rVV10 gap changes by +33 meV when squeezed and by −35 meV when stretched, so dE/d ln V is −1.71 eV and dE/dP is 49.9 meV per GPa.", "The least direct gap changes by +37 meV when squeezed and by −38 meV when stretched, so its dE/d ln V is −1.87 eV and its dE/dP is 54.7 meV per GPa.", "The integral of the spin density's size, which is 0.42 μB per atom, changes by −0.01% when squeezed and by 0.00% when stretched, so d ln m/d ln V is 0.00.", "The remaining notes are on the crystal's structure and ground state.", "The crystal's relaxation moved far from the starting structure."]}, "run_times": {"this_property": ["r²SCAN+U+rVV10 relaxation in a fixed cell, 11 runs (24 atoms, 120 k-points, spin-polarised): from 43 s (2 steps) to 96 s (6 steps) on 16 vCPUs (AMD EPYC), summing to 13 min.", "r²SCAN+U+rVV10 single point with band energies, 3 runs (24 atoms, 120 k-points, bands at 78 k-points, spin-polarised): 47 to 53 s each on 16 vCPUs (AMD EPYC), summing to 2.5 min.", "Together these used 4.1 vCPU-hours."]}}